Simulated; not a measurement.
{"material": "amorphous Y₀.₆La₀.₄O₁.₅ on 4H-SiC", "family": "amorphous insulators on GaN and silicon carbide", "design": {"channel": "4H-SiC", "host": "Y", "guest": "La", "share": 0.4, "nitrogen": 0}, "what": "one periodic stack of partly crystallised Y₀.₆La₀.₄O₁.₅ and 4H-SiC(0001), with two interfaces", "formula": "La14Y22C120H24O66Si120", "method": "Quenched from the melt with the learned potential PET-MAD, and partly relaxed in r²SCAN with the channel's inner planes held. The barriers use this stack's line-up, HSE06 edges for the channel, and dielectric-dependent PBE0 edges for the vibrating glass. The channel is two mirrored halves, whose backs are capped with hydrogen and face each other across a gap.", "check_against_measurements": {"summary": "Barriers for holes were compared with 18 photoemission values from three groups, mostly of simple oxides on GaN. A change of insulator within one group's values was 0.63 eV off, against 1.03 eV for predicting no change, but among the metal oxides alone it was hardly better than predicting no change. Barriers for electrons failed the same check (1.6 eV off, no better than no change), and oxynitrides, the interface's own dipole and the other properties are unchecked.", "properties": {"barrier for holes": {"bar": "missed, with an error in a change of 0.63 eV, where 0.5 was allowed and predicting no change gives 1.03", "least_change_taken_as_resolved": "0.65 eV"}}, "failed": {"barrier for electrons": "an error in a change of 1.63 eV, against a bar of 0.50 and 1.60 for predicting no change"}}, "known_limit": "Against 12 measured cases on GaN and SiC, ten of this method's conduction edges were within about 0.8 eV, as often high as low. MgO's was about 3 eV too low, and that of an oxide of Al and Ti 1.5 eV too high. So a change in the barrier for electrons between insulators was no better than predicting none.", "caveats": ["By our own rule, a cell is partly crystallised if its cations' strongest Bragg peak is over half a perfect crystal's. Glassy ones have 0.15 to 0.4 of it, and some lie between.", "The hybrid's gaps of these glasses can miss those of real films by about 2 eV either way. Silica's is 9.9 eV against a measured 8.9 (Afanas'ev and Stesmans, 2000), and MgO's barriers on GaN are 2.3 eV for holes and 0.1 for electrons, against a measured 1.2 and 2.8 (Supardan and colleagues, 2019)."], "quench_ps": 13.8, "partly_crystallised": true, "strongest_bragg_peak_of_the_cations": 0.637, "barriers_ev": {"electrons": 0.29, "holes": 1.912}, "r2scan_gap_at_one_k_point_ev": 1.689, "largest_force_left_ev_angstrom": 0.19, "structure_from_learned_potential": {"lattice_angstrom": [[9.228, 5.328, 0.0], [-9.228, 5.328, 0.0], [0.0, 0.0, 45.683]], "sites_fractional": [["Si", 0.9991, 0.4974, 0.5995], ["Si", 0.1655, 0.8369, 0.5999], ["Si", 0.9961, 0.9981, 0.5992], ["Si", 0.1698, 0.3386, 0.6011], ["Si", 0.3301, 0.6712, 0.5994], ["Si", 0.3308, 0.1691, 0.6005], ["Si", 0.5011, 0.5036, 0.6019], ["Si", 0.6657, 0.8373, 0.6007], ["Si", 0.4948, 0.0008, 0.601], ["Si", 0.6665, 0.3349, 0.5988], ["Si", 0.8348, 0.6654, 0.6], ["Si", 0.8355, 0.1676, 0.6003], ["C", 0.1633, 0.6682, 0.5858], ["C", 0.3323, 0.0034, 0.586], ["C", 0.165, 0.1688, 0.5865], ["C", 0.3358, 0.5044, 0.5867], ["C", 0.4991, 0.8366, 0.5863], ["C", 0.4987, 0.3362, 0.5869], ["C", 0.6673, 0.6688, 0.5873], ["C", 0.8311, 0.0006, 0.5856], ["C", 0.6657, 0.1663, 0.5871], ["C", 0.8329, 0.4994, 0.5856], ["C", 0.9984, 0.8326, 0.5855], ["C", 0.0015, 0.333, 0.5859], ["Si", 0.1659, 0.667, 0.5448], ["Si", 0.3331, 0.0005, 0.545], ["Si", 0.1663, 0.1672, 0.5452], ["Si", 0.3339, 0.5007, 0.5453], ["Si", 0.5, 0.8341, 0.5451], ["Si", 0.4999, 0.334, 0.5451], ["Si", 0.6665, 0.6671, 0.5455], ["Si", 0.8328, 0.0, 0.5448], ["Si", 0.6664, 0.1666, 0.5452], ["Si", 0.8332, 0.4997, 0.5446], ["Si", 0.9997, 0.833, 0.5447], ["Si", 0.0005, 0.3329, 0.5449], ["C", 0.1667, 0.5, 0.5311], ["C", 0.3333, 0.8333, 0.5311], ["C", 0.1667, 1.0, 0.5311], ["C", 0.3333, 0.3333, 0.5311], ["C", 0.5, 0.6667, 0.5311], ["C", 0.5, 0.1667, 0.5311], ["C", 0.6667, 0.5, 0.5311], ["C", 0.8333, 0.8333, 0.5311], ["C", 0.6667, 1.0, 0.5311], ["C", 0.8333, 0.3333, 0.5311], ["C", 0.0, 0.6667, 0.5311], ["C", 0.0, 0.1667, 0.5311], ["Si", 0.1667, 0.5, 0.4897], ["Si", 0.3333, 0.8333, 0.4897], ["Si", 0.1667, 1.0, 0.4897], ["Si", 0.3333, 0.3333, 0.4897], ["Si", 0.5, 0.6667, 0.4897], ["Si", 0.5, 0.1667, 0.4897], ["Si", 0.6667, 0.5, 0.4897], ["Si", 0.8333, 0.8333, 0.4897], ["Si", 0.6667, 1.0, 0.4897], ["Si", 0.8333, 0.3333, 0.4897], ["Si", 0.0, 0.6667, 0.4897], ["Si", 0.0, 0.1667, 0.4897], ["C", 0.1667, 0.6667, 0.4758], ["C", 0.3333, 0.0, 0.4758], ["C", 0.1667, 0.1667, 0.4758], ["C", 0.3333, 0.5, 0.4758], ["C", 0.5, 0.8333, 0.4758], ["C", 0.5, 0.3333, 0.4758], ["C", 0.6667, 0.6667, 0.4758], ["C", 0.8333, 0.0, 0.4758], ["C", 0.6667, 0.1667, 0.4758], ["C", 0.8333, 0.5, 0.4758], ["C", 0.0, 0.8333, 0.4758], ["C", 0.0, 0.3333, 0.4758], ["Si", 0.1667, 0.6667, 0.4345], ["Si", 0.3333, 0.0, 0.4345], ["Si", 0.1667, 0.1667, 0.4345], ["Si", 0.3333, 0.5, 0.4345], ["Si", 0.5, 0.8333, 0.4345], ["Si", 0.5, 0.3333, 0.4345], ["Si", 0.6667, 0.6667, 0.4345], ["Si", 0.8333, 0.0, 0.4345], ["Si", 0.6667, 0.1667, 0.4345], ["Si", 0.8333, 0.5, 0.4345], ["Si", 0.0, 0.8333, 0.4345], ["Si", 0.0, 0.3333, 0.4345], ["C", 1.0, 0.5, 0.4209], ["C", 0.1667, 0.8333, 0.4209], ["C", 0.0, 0.0, 0.4209], ["C", 0.1667, 0.3333, 0.4209], ["C", 0.3333, 0.6667, 0.4209], ["C", 0.3333, 0.1667, 0.4209], ["C", 0.5, 0.5, 0.4209], ["C", 0.6667, 0.8333, 0.4209], ["C", 0.5, 1.0, 0.4209], ["C", 0.6667, 0.3333, 0.4209], ["C", 0.8333, 0.6667, 0.4209], ["C", 0.8333, 0.1667, 0.4209], ["Si", 1.0, 0.5, 0.3794], ["Si", 0.1667, 0.8333, 0.3794], ["Si", 0.0, 0.0, 0.3794], ["Si", 0.1667, 0.3333, 0.3794], ["Si", 0.3333, 0.6667, 0.3794], ["Si", 0.3333, 0.1667, 0.3794], ["Si", 0.5, 0.5, 0.3794], ["Si", 0.6667, 0.8333, 0.3794], ["Si", 0.5, 1.0, 0.3794], ["Si", 0.6667, 0.3333, 0.3794], ["Si", 0.8333, 0.6667, 0.3794], ["Si", 0.8333, 0.1667, 0.3794], ["C", 0.1667, 0.6667, 0.3656], ["C", 0.3333, 0.0, 0.3656], ["C", 0.1667, 0.1667, 0.3656], ["C", 0.3333, 0.5, 0.3656], ["C", 0.5, 0.8333, 0.3656], ["C", 0.5, 0.3333, 0.3656], ["C", 0.6667, 0.6667, 0.3656], ["C", 0.8333, 0.0, 0.3656], ["C", 0.6667, 0.1667, 0.3656], ["C", 0.8333, 0.5, 0.3656], ["C", 0.0, 0.8333, 0.3656], ["C", 0.0, 0.3333, 0.3656], ["H", 0.1667, 0.6667, 0.3422], ["H", 0.3333, 0.0, 0.3422], ["H", 0.1667, 0.1667, 0.3422], ["H", 0.3333, 0.5, 0.3422], ["H", 0.5, 0.8333, 0.3422], ["H", 0.5, 0.3333, 0.3422], ["H", 0.6667, 0.6667, 0.3422], ["H", 0.8333, 0.0, 0.3422], ["H", 0.6667, 0.1667, 0.3422], ["H", 0.8333, 0.5, 0.3422], ["H", 0.0, 0.8333, 0.3422], ["H", 0.0, 0.3333, 0.3422], ["Si", 0.0065, 0.5076, 0.9998], ["Si", 0.1673, 0.8389, 0.9998], ["Si", 0.0002, 0.0017, 0.9989], ["Si", 0.1725, 0.3413, 0.9962], ["Si", 0.339, 0.6694, 0.9993], ["Si", 0.3368, 0.1694, 0.0084], ["Si", 0.5085, 0.5027, 0.0], ["Si", 0.6672, 0.8311, 0.9993], ["Si", 0.5014, 0.9975, 0.0005], ["Si", 0.6716, 0.3339, 0.9995], ["Si", 0.838, 0.6716, 0.9997], ["Si", 0.8353, 0.1683, 0.9984], ["C", 0.1726, 0.6735, 0.0134], ["C", 0.3352, 0.0015, 0.0145], ["C", 0.1689, 0.1713, 0.0122], ["C", 0.3377, 0.5012, 0.0127], ["C", 0.5026, 0.8332, 0.0142], ["C", 0.5051, 0.3349, 0.0143], ["C", 0.6705, 0.6681, 0.0143], ["C", 0.8348, 0.002, 0.0129], ["C", 0.6691, 0.1668, 0.0133], ["C", 0.8363, 0.5021, 0.0134], ["C", 0.003, 0.8384, 0.0139], ["C", 0.004, 0.3361, 0.012], ["Si", 0.1675, 0.6677, 0.0548], ["Si", 0.3334, 0.9992, 0.0562], ["Si", 0.166, 0.1678, 0.0553], ["Si", 0.3338, 0.5005, 0.0544], ["Si", 0.5007, 0.8329, 0.0551], ["Si", 0.5017, 0.3344, 0.0561], ["Si", 0.6673, 0.6673, 0.0551], ["Si", 0.8331, 0.0, 0.0545], ["Si", 0.668, 0.1667, 0.0548], ["Si", 0.834, 0.5003, 0.0548], ["Si", 0.9999, 0.8338, 0.055], ["Si", 0.0008, 0.3339, 0.0542], ["C", 0.1667, 0.5, 0.0688], ["C", 0.3333, 0.8333, 0.0688], ["C", 0.1667, 1.0, 0.0688], ["C", 0.3333, 0.3333, 0.0688], ["C", 0.5, 0.6667, 0.0688], ["C", 0.5, 0.1667, 0.0688], ["C", 0.6667, 0.5, 0.0688], ["C", 0.8333, 0.8333, 0.0688], ["C", 0.6667, 1.0, 0.0688], ["C", 0.8333, 0.3333, 0.0688], ["C", 0.0, 0.6667, 0.0688], ["C", 0.0, 0.1667, 0.0688], ["Si", 0.1667, 0.5, 0.1102], ["Si", 0.3333, 0.8333, 0.1102], ["Si", 0.1667, 1.0, 0.1102], ["Si", 0.3333, 0.3333, 0.1102], ["Si", 0.5, 0.6667, 0.1102], ["Si", 0.5, 0.1667, 0.1102], ["Si", 0.6667, 0.5, 0.1102], ["Si", 0.8333, 0.8333, 0.1102], ["Si", 0.6667, 1.0, 0.1102], ["Si", 0.8333, 0.3333, 0.1102], ["Si", 0.0, 0.6667, 0.1102], ["Si", 0.0, 0.1667, 0.1102], ["C", 0.1667, 0.6667, 0.124], ["C", 0.3333, 0.0, 0.124], ["C", 0.1667, 0.1667, 0.124], ["C", 0.3333, 0.5, 0.124], ["C", 0.5, 0.8333, 0.124], ["C", 0.5, 0.3333, 0.124], ["C", 0.6667, 0.6667, 0.124], ["C", 0.8333, 0.0, 0.124], ["C", 0.6667, 0.1667, 0.124], ["C", 0.8333, 0.5, 0.124], ["C", 0.0, 0.8333, 0.124], ["C", 0.0, 0.3333, 0.124], ["Si", 0.1667, 0.6667, 0.1654], ["Si", 0.3333, 0.0, 0.1654], ["Si", 0.1667, 0.1667, 0.1654], ["Si", 0.3333, 0.5, 0.1654], ["Si", 0.5, 0.8333, 0.1654], ["Si", 0.5, 0.3333, 0.1654], ["Si", 0.6667, 0.6667, 0.1654], ["Si", 0.8333, 0.0, 0.1654], ["Si", 0.6667, 0.1667, 0.1654], ["Si", 0.8333, 0.5, 0.1654], ["Si", 0.0, 0.8333, 0.1654], ["Si", 0.0, 0.3333, 0.1654], ["C", 1.0, 0.5, 0.179], ["C", 0.1667, 0.8333, 0.179], ["C", 0.0, 0.0, 0.179], ["C", 0.1667, 0.3333, 0.179], ["C", 0.3333, 0.6667, 0.179], ["C", 0.3333, 0.1667, 0.179], ["C", 0.5, 0.5, 0.179], ["C", 0.6667, 0.8333, 0.179], ["C", 0.5, 1.0, 0.179], ["C", 0.6667, 0.3333, 0.179], ["C", 0.8333, 0.6667, 0.179], ["C", 0.8333, 0.1667, 0.179], ["Si", 1.0, 0.5, 0.2205], ["Si", 0.1667, 0.8333, 0.2205], ["Si", 0.0, 0.0, 0.2205], ["Si", 0.1667, 0.3333, 0.2205], ["Si", 0.3333, 0.6667, 0.2205], ["Si", 0.3333, 0.1667, 0.2205], ["Si", 0.5, 0.5, 0.2205], ["Si", 0.6667, 0.8333, 0.2205], ["Si", 0.5, 1.0, 0.2205], ["Si", 0.6667, 0.3333, 0.2205], ["Si", 0.8333, 0.6667, 0.2205], ["Si", 0.8333, 0.1667, 0.2205], ["C", 0.1667, 0.6667, 0.2343], ["C", 0.3333, 0.0, 0.2343], ["C", 0.1667, 0.1667, 0.2343], ["C", 0.3333, 0.5, 0.2343], ["C", 0.5, 0.8333, 0.2343], ["C", 0.5, 0.3333, 0.2343], ["C", 0.6667, 0.6667, 0.2343], ["C", 0.8333, 0.0, 0.2343], ["C", 0.6667, 0.1667, 0.2343], ["C", 0.8333, 0.5, 0.2343], ["C", 0.0, 0.8333, 0.2343], ["C", 0.0, 0.3333, 0.2343], ["H", 0.1667, 0.6667, 0.2577], ["H", 0.3333, 0.0, 0.2577], ["H", 0.1667, 0.1667, 0.2577], ["H", 0.3333, 0.5, 0.2577], ["H", 0.5, 0.8333, 0.2577], ["H", 0.5, 0.3333, 0.2577], ["H", 0.6667, 0.6667, 0.2577], ["H", 0.8333, 0.0, 0.2577], ["H", 0.6667, 0.1667, 0.2577], ["H", 0.8333, 0.5, 0.2577], ["H", 0.0, 0.8333, 0.2577], ["H", 0.0, 0.3333, 0.2577], ["O", 0.9959, 0.5782, 0.9083], ["Y", 0.4826, 0.3175, 0.671], ["Y", 0.9588, 0.36, 0.9303], ["O", 0.1513, 0.8869, 0.8346], ["La", 0.6546, 0.0285, 0.67], ["La", 0.3583, 0.1059, 0.8648], ["O", 0.8476, 0.6819, 0.9647], ["La", 0.9102, 0.9916, 0.7383], ["O", 0.1723, 0.8577, 0.9641], ["O", 0.3583, 0.0904, 0.6895], ["O", 0.6732, 0.5628, 0.7979], ["Y", 0.1443, 0.0089, 0.6666], ["O", 0.6639, 0.8228, 0.964], ["O", 0.8328, 0.1681, 0.9619], ["O", 0.2864, 0.5963, 0.9023], ["O", 0.837, 0.1633, 0.6359], ["O", 0.8036, 0.0428, 0.8521], ["O", 0.4253, 0.5839, 0.745], ["O", 0.1716, 0.851, 0.6353], ["O", 0.3279, 0.1766, 0.6361], ["Y", 0.2422, 0.3579, 0.7402], ["O", 0.5249, 0.4937, 0.965], ["O", 0.8092, 0.3069, 0.6875], ["Y", 0.1882, 0.4514, 0.8629], ["O", 0.8754, 0.4711, 0.7581], ["O", 0.1824, 0.3564, 0.6367], ["O", 0.6925, 0.0301, 0.7243], ["Y", 0.5653, 0.1396, 0.9324], ["O", 0.1681, 0.1453, 0.852], ["La", 0.7836, 0.241, 0.8642], ["O", 0.0073, 0.2711, 0.7291], ["O", 0.18, 0.3512, 0.9602], ["La", 0.9223, 0.7429, 0.8008], ["O", 0.6099, 0.7535, 0.836], ["O", 0.666, 0.33, 0.9641], ["O", 0.839, 0.6528, 0.6354], ["O", 0.6924, 0.5186, 0.69], ["O", 0.3172, 0.8604, 0.7296], ["Y", 0.8048, 0.9774, 0.9339], ["Y", 0.5034, 0.8122, 0.734], ["Y", 0.3588, 0.5564, 0.667], ["O", 0.1676, 0.3842, 0.7885], ["O", 0.9188, 0.9698, 0.7997], ["Y", 0.1959, 0.7065, 0.9335], ["O", 0.9139, 0.7615, 0.7507], ["O", 0.0053, 0.2926, 0.8902], ["O", 0.0044, 0.0132, 0.9634], ["O", 0.3762, 0.1549, 0.9153], ["O", 0.4811, 0.985, 0.9659], ["O", 0.8657, 0.7034, 0.8544], ["La", 0.7813, 0.7766, 0.6713], ["O", 0.321, 0.6803, 0.6345], ["O", 0.6667, 0.845, 0.6364], ["Y", 0.1501, 0.9948, 0.9296], ["O", 0.2161, 0.8664, 0.8987], ["Y", 0.6157, 0.552, 0.8541], ["Y", 0.8998, 0.5376, 0.6695], ["O", 0.9872, 0.4575, 0.842], ["Y", 0.7833, 0.2594, 0.7353], ["La", 0.0155, 0.288, 0.675], ["O", 0.1183, 0.6834, 0.7866], ["La", 0.5911, 0.301, 0.7953], ["Y", 0.2757, 0.801, 0.6718], ["La", 0.5006, 0.8185, 0.8722], ["Y", 0.7111, 0.9809, 0.8091], ["O", 0.7793, 0.2122, 0.7932], ["La", 0.0721, 0.6801, 0.7356], ["O", 0.3411, 0.6641, 0.9635], ["O", 0.6404, 0.0056, 0.9074], ["La", 0.4315, 0.5832, 0.7987], ["O", 0.406, 0.3547, 0.7758], ["O", 0.3769, 0.4551, 0.8422], ["O", 0.6986, 0.7726, 0.72], ["O", 0.9872, 0.9848, 0.6342], ["O", 0.4858, 0.9978, 0.6368], ["O", 0.1691, 0.1176, 0.747], ["O", 0.15, 0.5638, 0.6877], ["Y", 0.3207, 0.8609, 0.8084], ["O", 0.9543, 0.9461, 0.9051], ["Y", 0.0698, 0.6924, 0.8652], ["Y", 0.3582, 0.0846, 0.7385], ["O", 0.0436, 0.7734, 0.6876], ["La", 0.198, 0.1736, 0.8011], ["Y", 0.3893, 0.5216, 0.9347], ["Y", 0.9959, 0.4324, 0.7948], ["O", 0.3311, 0.3684, 0.6939], ["O", 0.0214, 0.526, 0.9644], ["O", 0.2768, 0.6861, 0.8436], ["O", 0.4692, 0.7852, 0.6853], ["O", 0.7504, 0.316, 0.9096], ["O", 0.5723, 0.5716, 0.9013], ["La", 0.7463, 0.5327, 0.9279], ["O", 0.9914, 0.4833, 0.6346], ["O", 0.5001, 0.5026, 0.6382], ["O", 0.5853, 0.3228, 0.8478], ["O", 0.5042, 0.9997, 0.8424], ["La", 0.6539, 0.5557, 0.7404], ["O", 0.5041, 0.8403, 0.7841], ["Y", 0.9511, 0.9604, 0.8583], ["O", 0.5781, 0.2671, 0.7411], ["O", 0.9597, 0.0219, 0.6893], ["O", 0.3654, 0.0772, 0.7899]]}, "structure_after_r2scan": {"lattice_angstrom": [[9.228, 5.328, 0.0], [-9.228, 5.328, 0.0], [0.0, 0.0, 45.683]], "sites_fractional": [["Si", 0.998, 0.4953, 0.5999], ["Si", 0.1622, 0.8304, 0.6005], ["Si", 0.9991, 0.0038, 0.6003], ["Si", 0.1646, 0.3328, 0.6002], ["Si", 0.3265, 0.665, 0.6003], ["Si", 0.3302, 0.1652, 0.6015], ["Si", 0.4973, 0.5034, 0.6015], ["Si", 0.6641, 0.8337, 0.6001], ["Si", 0.4914, 0.9966, 0.6012], ["Si", 0.6634, 0.3322, 0.5918], ["Si", 0.8305, 0.6671, 0.6011], ["Si", 0.8312, 0.1631, 0.6002], ["C", 0.1615, 0.6646, 0.586], ["C", 0.3289, 0.9987, 0.5867], ["C", 0.1669, 0.168, 0.5862], ["C", 0.3313, 0.5002, 0.5865], ["C", 0.4961, 0.8328, 0.5868], ["C", 0.497, 0.3348, 0.587], ["C", 0.6647, 0.6663, 0.5869], ["C", 0.8305, 0.9988, 0.5858], ["C", 0.6625, 0.1638, 0.5867], ["C", 0.8317, 0.5004, 0.5863], ["C", 0.9966, 0.8329, 0.587], ["C", 0.9968, 0.3299, 0.586], ["Si", 0.166, 0.6662, 0.545], ["Si", 0.3318, 0.9991, 0.5454], ["Si", 0.1666, 0.1665, 0.5452], ["Si", 0.3332, 0.5004, 0.5453], ["Si", 0.4988, 0.8329, 0.5454], ["Si", 0.4986, 0.3337, 0.5443], ["Si", 0.6664, 0.6671, 0.5453], ["Si", 0.8333, 0.9998, 0.545], ["Si", 0.6659, 0.1652, 0.5443], ["Si", 0.8338, 0.5009, 0.5441], ["Si", 0.9992, 0.8335, 0.5454], ["Si", 0.0001, 0.3324, 0.545], ["C", 0.1667, 0.5, 0.5311], ["C", 0.3333, 0.8333, 0.5311], ["C", 0.1667, 1.0, 0.5311], ["C", 0.3333, 0.3333, 0.5311], ["C", 0.5, 0.6667, 0.5311], ["C", 0.5, 0.1667, 0.5311], ["C", 0.6667, 0.5, 0.5311], ["C", 0.8333, 0.8333, 0.5311], ["C", 0.6667, 1.0, 0.5311], ["C", 0.8333, 0.3333, 0.5311], ["C", 0.0, 0.6667, 0.5311], ["C", 0.0, 0.1667, 0.5311], ["Si", 0.1667, 0.5, 0.4897], ["Si", 0.3333, 0.8333, 0.4897], ["Si", 0.1667, 1.0, 0.4897], ["Si", 0.3333, 0.3333, 0.4897], ["Si", 0.5, 0.6667, 0.4897], ["Si", 0.5, 0.1667, 0.4897], ["Si", 0.6667, 0.5, 0.4897], ["Si", 0.8333, 0.8333, 0.4897], ["Si", 0.6667, 1.0, 0.4897], ["Si", 0.8333, 0.3333, 0.4897], ["Si", 0.0, 0.6667, 0.4897], ["Si", 0.0, 0.1667, 0.4897], ["C", 0.1667, 0.6667, 0.4758], ["C", 0.3333, 0.0, 0.4758], ["C", 0.1667, 0.1667, 0.4758], ["C", 0.3333, 0.5, 0.4758], ["C", 0.5, 0.8333, 0.4758], ["C", 0.5, 0.3333, 0.4758], ["C", 0.6667, 0.6667, 0.4758], ["C", 0.8333, 0.0, 0.4758], ["C", 0.6667, 0.1667, 0.4758], ["C", 0.8333, 0.5, 0.4758], ["C", 0.0, 0.8333, 0.4758], ["C", 0.0, 0.3333, 0.4758], ["Si", 0.1667, 0.6667, 0.4345], ["Si", 0.3333, 0.0, 0.4345], ["Si", 0.1667, 0.1667, 0.4345], ["Si", 0.3333, 0.5, 0.4345], ["Si", 0.5, 0.8333, 0.4345], ["Si", 0.5, 0.3333, 0.4345], ["Si", 0.6667, 0.6667, 0.4345], ["Si", 0.8333, 0.0, 0.4345], ["Si", 0.6667, 0.1667, 0.4345], ["Si", 0.8333, 0.5, 0.4345], ["Si", 0.0, 0.8333, 0.4345], ["Si", 0.0, 0.3333, 0.4345], ["C", 1.0, 0.5, 0.4209], ["C", 0.1667, 0.8333, 0.4209], ["C", 0.0, 0.0, 0.4209], ["C", 0.1667, 0.3333, 0.4209], ["C", 0.3333, 0.6667, 0.4209], ["C", 0.3333, 0.1667, 0.4209], ["C", 0.5, 0.5, 0.4209], ["C", 0.6667, 0.8333, 0.4209], ["C", 0.5, 1.0, 0.4209], ["C", 0.6667, 0.3333, 0.4209], ["C", 0.8333, 0.6667, 0.4209], ["C", 0.8333, 0.1667, 0.4209], ["Si", 1.0, 0.5, 0.3794], ["Si", 0.1667, 0.8333, 0.3794], ["Si", 0.0, 0.0, 0.3794], ["Si", 0.1667, 0.3333, 0.3794], ["Si", 0.3333, 0.6667, 0.3794], ["Si", 0.3333, 0.1667, 0.3794], ["Si", 0.5, 0.5, 0.3794], ["Si", 0.6667, 0.8333, 0.3794], ["Si", 0.5, 1.0, 0.3794], ["Si", 0.6667, 0.3333, 0.3794], ["Si", 0.8333, 0.6667, 0.3794], ["Si", 0.8333, 0.1667, 0.3794], ["C", 0.1667, 0.6667, 0.3656], ["C", 0.3333, 0.0, 0.3656], ["C", 0.1667, 0.1667, 0.3656], ["C", 0.3333, 0.5, 0.3656], ["C", 0.5, 0.8333, 0.3656], ["C", 0.5, 0.3333, 0.3656], ["C", 0.6667, 0.6667, 0.3656], ["C", 0.8333, 0.0, 0.3656], ["C", 0.6667, 0.1667, 0.3656], ["C", 0.8333, 0.5, 0.3656], ["C", 0.0, 0.8333, 0.3656], ["C", 0.0, 0.3333, 0.3656], ["H", 0.1667, 0.6667, 0.3422], ["H", 0.3333, 0.0, 0.3422], ["H", 0.1667, 0.1667, 0.3422], ["H", 0.3333, 0.5, 0.3422], ["H", 0.5, 0.8333, 0.3422], ["H", 0.5, 0.3333, 0.3422], ["H", 0.6667, 0.6667, 0.3422], ["H", 0.8333, 0.0, 0.3422], ["H", 0.6667, 0.1667, 0.3422], ["H", 0.8333, 0.5, 0.3422], ["H", 0.0, 0.8333, 0.3422], ["H", 0.0, 0.3333, 0.3422], ["Si", 0.0044, 0.4998, 0.0003], ["Si", 0.1665, 0.834, 0.0], ["Si", 0.9981, 0.9995, 0.9991], ["Si", 0.1711, 0.334, 0.9984], ["Si", 0.3376, 0.6665, 0.999], ["Si", 0.3346, 0.1662, 0.0082], ["Si", 0.508, 0.502, 0.9995], ["Si", 0.6681, 0.8322, 0.9982], ["Si", 0.5022, 0.9984, 0.0003], ["Si", 0.6722, 0.3316, 0.9985], ["Si", 0.8392, 0.6696, 0.9992], ["Si", 0.834, 0.1646, 0.9992], ["C", 0.1706, 0.6685, 0.0133], ["C", 0.3341, 0.9988, 0.0144], ["C", 0.1668, 0.1661, 0.0135], ["C", 0.338, 0.4999, 0.013], ["C", 0.5018, 0.832, 0.0134], ["C", 0.5045, 0.333, 0.0132], ["C", 0.671, 0.6675, 0.0133], ["C", 0.8337, 0.9993, 0.0134], ["C", 0.6689, 0.1662, 0.0136], ["C", 0.8358, 0.4997, 0.0131], ["C", 0.0027, 0.836, 0.0138], ["C", 0.0029, 0.3316, 0.0131], ["Si", 0.1672, 0.6669, 0.0547], ["Si", 0.333, 0.999, 0.0561], ["Si", 0.1656, 0.1664, 0.0556], ["Si", 0.3342, 0.5006, 0.0545], ["Si", 0.5008, 0.8328, 0.0546], ["Si", 0.5016, 0.3339, 0.0557], ["Si", 0.6674, 0.6675, 0.0545], ["Si", 0.8327, 0.9993, 0.0545], ["Si", 0.6678, 0.1668, 0.0547], ["Si", 0.8337, 0.4996, 0.0545], ["Si", 0.9997, 0.8334, 0.0548], ["Si", 0.0004, 0.333, 0.0545], ["C", 0.1667, 0.5, 0.0688], ["C", 0.3333, 0.8333, 0.0688], ["C", 0.1667, 1.0, 0.0688], ["C", 0.3333, 0.3333, 0.0688], ["C", 0.5, 0.6667, 0.0688], ["C", 0.5, 0.1667, 0.0688], ["C", 0.6667, 0.5, 0.0688], ["C", 0.8333, 0.8333, 0.0688], ["C", 0.6667, 1.0, 0.0688], ["C", 0.8333, 0.3333, 0.0688], ["C", 0.0, 0.6667, 0.0688], ["C", 0.0, 0.1667, 0.0688], ["Si", 0.1667, 0.5, 0.1102], ["Si", 0.3333, 0.8333, 0.1102], ["Si", 0.1667, 1.0, 0.1102], ["Si", 0.3333, 0.3333, 0.1102], ["Si", 0.5, 0.6667, 0.1102], ["Si", 0.5, 0.1667, 0.1102], ["Si", 0.6667, 0.5, 0.1102], ["Si", 0.8333, 0.8333, 0.1102], ["Si", 0.6667, 1.0, 0.1102], ["Si", 0.8333, 0.3333, 0.1102], ["Si", 0.0, 0.6667, 0.1102], ["Si", 0.0, 0.1667, 0.1102], ["C", 0.1667, 0.6667, 0.124], ["C", 0.3333, 0.0, 0.124], ["C", 0.1667, 0.1667, 0.124], ["C", 0.3333, 0.5, 0.124], ["C", 0.5, 0.8333, 0.124], ["C", 0.5, 0.3333, 0.124], ["C", 0.6667, 0.6667, 0.124], ["C", 0.8333, 0.0, 0.124], ["C", 0.6667, 0.1667, 0.124], ["C", 0.8333, 0.5, 0.124], ["C", 0.0, 0.8333, 0.124], ["C", 0.0, 0.3333, 0.124], ["Si", 0.1667, 0.6667, 0.1654], ["Si", 0.3333, 0.0, 0.1654], ["Si", 0.1667, 0.1667, 0.1654], ["Si", 0.3333, 0.5, 0.1654], ["Si", 0.5, 0.8333, 0.1654], ["Si", 0.5, 0.3333, 0.1654], ["Si", 0.6667, 0.6667, 0.1654], ["Si", 0.8333, 0.0, 0.1654], ["Si", 0.6667, 0.1667, 0.1654], ["Si", 0.8333, 0.5, 0.1654], ["Si", 0.0, 0.8333, 0.1654], ["Si", 0.0, 0.3333, 0.1654], ["C", 1.0, 0.5, 0.179], ["C", 0.1667, 0.8333, 0.179], ["C", 0.0, 0.0, 0.179], ["C", 0.1667, 0.3333, 0.179], ["C", 0.3333, 0.6667, 0.179], ["C", 0.3333, 0.1667, 0.179], ["C", 0.5, 0.5, 0.179], ["C", 0.6667, 0.8333, 0.179], ["C", 0.5, 1.0, 0.179], ["C", 0.6667, 0.3333, 0.179], ["C", 0.8333, 0.6667, 0.179], ["C", 0.8333, 0.1667, 0.179], ["Si", 1.0, 0.5, 0.2205], ["Si", 0.1667, 0.8333, 0.2205], ["Si", 0.0, 0.0, 0.2205], ["Si", 0.1667, 0.3333, 0.2205], ["Si", 0.3333, 0.6667, 0.2205], ["Si", 0.3333, 0.1667, 0.2205], ["Si", 0.5, 0.5, 0.2205], ["Si", 0.6667, 0.8333, 0.2205], ["Si", 0.5, 1.0, 0.2205], ["Si", 0.6667, 0.3333, 0.2205], ["Si", 0.8333, 0.6667, 0.2205], ["Si", 0.8333, 0.1667, 0.2205], ["C", 0.1667, 0.6667, 0.2343], ["C", 0.3333, 0.0, 0.2343], ["C", 0.1667, 0.1667, 0.2343], ["C", 0.3333, 0.5, 0.2343], ["C", 0.5, 0.8333, 0.2343], ["C", 0.5, 0.3333, 0.2343], ["C", 0.6667, 0.6667, 0.2343], ["C", 0.8333, 0.0, 0.2343], ["C", 0.6667, 0.1667, 0.2343], ["C", 0.8333, 0.5, 0.2343], ["C", 0.0, 0.8333, 0.2343], ["C", 0.0, 0.3333, 0.2343], ["H", 0.1667, 0.6667, 0.2577], ["H", 0.3333, 0.0, 0.2577], ["H", 0.1667, 0.1667, 0.2577], ["H", 0.3333, 0.5, 0.2577], ["H", 0.5, 0.8333, 0.2577], ["H", 0.5, 0.3333, 0.2577], ["H", 0.6667, 0.6667, 0.2577], ["H", 0.8333, 0.0, 0.2577], ["H", 0.6667, 0.1667, 0.2577], ["H", 0.8333, 0.5, 0.2577], ["H", 0.0, 0.8333, 0.2577], ["H", 0.0, 0.3333, 0.2577], ["O", 0.9534, 0.5608, 0.9116], ["Y", 0.4229, 0.2251, 0.6805], ["Y", 0.8748, 0.343, 0.9317], ["O", 0.092, 0.8097, 0.8342], ["La", 0.6326, 0.9806, 0.6693], ["La", 0.2919, 0.0282, 0.8653], ["O", 0.8557, 0.6812, 0.9641], ["La", 0.8493, 0.9158, 0.7392], ["O", 0.1701, 0.8429, 0.964], ["O", 0.2645, 0.9913, 0.6906], ["O", 0.6118, 0.484, 0.8006], ["Y", 0.0559, 0.9077, 0.6679], ["O", 0.6694, 0.8332, 0.9629], ["O", 0.8279, 0.1624, 0.9632], ["O", 0.2288, 0.5393, 0.9038], ["O", 0.8184, 0.1512, 0.6357], ["O", 0.7282, 0.9495, 0.8581], ["O", 0.3627, 0.5111, 0.748], ["O", 0.1573, 0.8246, 0.6362], ["O", 0.3448, 0.1773, 0.6365], ["Y", 0.1855, 0.2863, 0.7416], ["O", 0.5222, 0.4959, 0.9639], ["O", 0.777, 0.2618, 0.687], ["Y", 0.1289, 0.3738, 0.8682], ["O", 0.7905, 0.3712, 0.7639], ["O", 0.1644, 0.3394, 0.6359], ["O", 0.6415, 0.965, 0.7292], ["Y", 0.5144, 0.1326, 0.9309], ["O", 0.0931, 0.0633, 0.8536], ["La", 0.7141, 0.1678, 0.8657], ["O", 0.952, 0.2064, 0.7284], ["O", 0.1831, 0.3302, 0.9632], ["La", 0.8619, 0.6648, 0.8018], ["O", 0.5506, 0.6742, 0.8371], ["O", 0.6732, 0.3285, 0.9625], ["O", 0.828, 0.6545, 0.6372], ["O", 0.6354, 0.451, 0.6893], ["O", 0.2564, 0.7797, 0.7315], ["Y", 0.788, 0.9909, 0.9301], ["Y", 0.4498, 0.7404, 0.736], ["Y", 0.3198, 0.4998, 0.6666], ["O", 0.1021, 0.2982, 0.7897], ["O", 0.8556, 0.8916, 0.8019], ["Y", 0.1684, 0.6735, 0.9346], ["O", 0.8619, 0.6766, 0.7516], ["O", 0.9259, 0.2213, 0.8995], ["O", 0.9992, 0.0102, 0.9635], ["O", 0.3078, 0.107, 0.9143], ["O", 0.4849, 0.9957, 0.9658], ["O", 0.8076, 0.6258, 0.8572], ["La", 0.6762, 0.6851, 0.6738], ["O", 0.3102, 0.6585, 0.6356], ["O", 0.6627, 0.8333, 0.6358], ["Y", 0.0932, 0.9391, 0.9307], ["O", 0.1833, 0.8165, 0.8965], ["Y", 0.5556, 0.4738, 0.8553], ["Y", 0.8453, 0.4847, 0.6677], ["O", 0.9426, 0.3866, 0.8468], ["Y", 0.7283, 0.1952, 0.7321], ["La", 0.9905, 0.2403, 0.6741], ["O", 0.0549, 0.5961, 0.7881], ["La", 0.5359, 0.2224, 0.7972], ["Y", 0.2316, 0.7394, 0.6738], ["La", 0.452, 0.7515, 0.8743], ["Y", 0.6464, 0.9027, 0.813], ["O", 0.7217, 0.1428, 0.8073], ["La", 0.017, 0.5908, 0.7374], ["O", 0.3337, 0.6554, 0.9629], ["O", 0.5921, 0.9993, 0.9066], ["La", 0.3663, 0.5065, 0.8018], ["O", 0.3507, 0.2756, 0.7751], ["O", 0.3127, 0.3733, 0.8455], ["O", 0.6348, 0.6921, 0.7249], ["O", 0.005, 0.0174, 0.6354], ["O", 0.49, 0.9997, 0.637], ["O", 0.1051, 0.0415, 0.7481], ["O", 0.1305, 0.4996, 0.6892], ["Y", 0.2651, 0.7825, 0.8091], ["O", 0.8842, 0.8657, 0.9076], ["Y", 0.024, 0.6254, 0.8663], ["Y", 0.2893, 0.0028, 0.7398], ["O", 0.9987, 0.6859, 0.6892], ["La", 0.1345, 0.0936, 0.8026], ["Y", 0.3537, 0.4889, 0.9367], ["Y", 0.934, 0.3496, 0.7992], ["O", 0.2777, 0.3019, 0.6953], ["O", 0.0148, 0.5017, 0.9648], ["O", 0.2291, 0.6096, 0.844], ["O", 0.4449, 0.7339, 0.686], ["O", 0.6842, 0.3094, 0.9044], ["O", 0.5224, 0.5473, 0.8994], ["La", 0.7251, 0.5604, 0.9256], ["O", 0.9825, 0.4818, 0.6351], ["O", 0.4948, 0.5078, 0.6374], ["O", 0.517, 0.2407, 0.8463], ["O", 0.446, 0.9188, 0.8419], ["La", 0.5907, 0.4738, 0.7432], ["O", 0.4475, 0.7644, 0.7858], ["Y", 0.8803, 0.873, 0.8602], ["O", 0.5051, 0.1905, 0.7291], ["O", 0.8702, 0.9205, 0.6893], ["O", 0.3085, 0.9981, 0.7896]]}, "definitions": "The barrier for holes is the channel's valence edge less the insulator's, and that for electrons is the insulator's conduction edge less the channel's. By our own rule, the glass's valence edge passes over one filled level for every 20 anions, which in oxides usually puts it 0.2 to 0.7 eV under the highest, and with nitrogen can put it further. Its conduction edge passes over up to as many empty levels that are spread over fewer than ten atoms.", "run_times": ["r²SCAN and HSE06 on the channel's crystal (8 atoms): 8 s on 16 vCPUs (Intel Xeon).", "melt, quench and vibrations of the glass with PET-MAD, 6 runs (95 atoms): 1,734 to 2,114 s each on 4 vCPUs (AMD EPYC).", "r²SCAN relaxation of the glass in the DFT code, 6 runs (95 atoms): 116 to 530 s each on 16 vCPUs (AMD EPYC, Intel Xeon).", "levels of the glass in the DFT code, once with HSE06 and twice with dielectric-dependent PBE0, 6 runs (95 atoms): 254 to 1,457 s each on 16 vCPUs (AMD EPYC, Intel Xeon).", "melt and quench of the insulator on the channel with PET-MAD, 10 runs (270 atoms): 1,200 to 3,669 s each on 16 vCPUs (AMD EPYC).", "r²SCAN relaxation of the stack in the DFT code, 10 runs (366 atoms): 205 to 463 s each on 16 vCPUs (AMD EPYC, Intel Xeon)."]}